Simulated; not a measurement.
{"formula": "BaIn2O4", "space_group": "P2_1/m", "property": "Raman spectrum", "method": {"name": "harmonic modes at Γ, from force constants, Born charges and Raman tensors by perturbation theory in r²SCAN, with Placzek's formula for a powder's areas at 532 nm and 300 K, off resonance", "program": "The DFT code, with our own scripts for the modes, their symmetries and their areas", "known_error": "In our tests on 40 insulators, half of 110 measured Raman lines were met within 1.4%, and nine in ten within 7%; the line of largest area was the one that is measured strongest in 8 of 10 crystals (whose spectra we took from memory), and no efficiency was set against a measured one."}, "notes": ["Strongest means of largest area. Widths aren't calculated, and a narrow line may stand taller.", "Only a few kinds of bond are examined in naming a mode's motion, so it may also stretch others.", "The remaining notes are on the crystal's structure and ground state.", "The gap in r²SCAN is typically 20 to 30% too narrow, by our tests."], "caution": "Some of these results are doubtful; see the notes after them.", "structure": {"cell": {"a": 6.379, "b": 4.352, "c": 8.09, "beta": 101.19}, "sites": [["Ba", "2e", 0.2315, 0.25, 0.4267], ["In", "2e", 0.3457, 0.25, 0.8684], ["In", "2e", 0.8442, 0.25, 0.8883], ["O", "2e", 0.0396, 0.25, 0.6946], ["O", "2e", 0.1454, 0.25, 0.0702], ["O", "2e", 0.5593, 0.25, 0.6895], ["O", "2e", 0.6376, 0.25, 0.0693]], "relaxed_in": "r²SCAN", "starting_structure": "a calculated one from the Open Quantum Materials Database"}, "values": {"lines_allowed_by_symmetry": 21, "strongest_line_cm-1": 510, "strongest_line_percent_of_area": 23, "strongest_line_efficiency_1e-9_per_cm_per_sr": 85, "total_efficiency_1e-9_per_cm_per_sr": 380, "lines": [{"frequency_cm-1": 94, "symmetry": "Bg", "area_percent_of_strongest": 16, "kinetic_energy_and_motion": "Ba 92%"}, {"frequency_cm-1": 103, "symmetry": "Ag", "area_percent_of_strongest": 18, "kinetic_energy_and_motion": "Ba 61%, In 36%"}, {"frequency_cm-1": 114, "symmetry": "Ag", "area_percent_of_strongest": 6, "kinetic_energy_and_motion": "In 78%"}, {"frequency_cm-1": 120, "symmetry": "Ag", "area_percent_of_strongest": 10, "kinetic_energy_and_motion": "Ba 93%"}, {"frequency_cm-1": 121, "symmetry": "Bg", "area_percent_of_strongest": "<1", "kinetic_energy_and_motion": "In 95%"}, {"frequency_cm-1": 151, "symmetry": "Ag", "area_percent_of_strongest": 16, "kinetic_energy_and_motion": "In 64%, Ba 31%"}, {"frequency_cm-1": 162, "symmetry": "Bg", "area_percent_of_strongest": 12, "kinetic_energy_and_motion": "In 80%"}, {"frequency_cm-1": 185, "symmetry": "Ag", "area_percent_of_strongest": 43, "kinetic_energy_and_motion": "In 88%"}, {"frequency_cm-1": 233, "symmetry": "Bg", "area_percent_of_strongest": 36, "kinetic_energy_and_motion": "O 97%"}, {"frequency_cm-1": 234, "symmetry": "Ag", "area_percent_of_strongest": "<1", "kinetic_energy_and_motion": "In 89%"}, {"frequency_cm-1": 240, "symmetry": "Bg", "area_percent_of_strongest": 82, "kinetic_energy_and_motion": "O 89%"}, {"frequency_cm-1": 295, "symmetry": "Ag", "area_percent_of_strongest": 2, "kinetic_energy_and_motion": "O 95%; stretches In–O"}, {"frequency_cm-1": 336, "symmetry": "Ag", "area_percent_of_strongest": 15, "kinetic_energy_and_motion": "O 98%; stretches In–O"}, {"frequency_cm-1": 372, "symmetry": "Ag", "area_percent_of_strongest": 12, "kinetic_energy_and_motion": "O 93%; stretches In–O"}, {"frequency_cm-1": 389, "symmetry": "Ag", "area_percent_of_strongest": 33, "kinetic_energy_and_motion": "O 93%; stretches In–O"}, {"frequency_cm-1": 428, "symmetry": "Ag", "area_percent_of_strongest": 26, "kinetic_energy_and_motion": "O 91%; stretches In–O"}, {"frequency_cm-1": 467, "symmetry": "Bg", "area_percent_of_strongest": "<1", "kinetic_energy_and_motion": "O 97%; stretches In–O"}, {"frequency_cm-1": 468, "symmetry": "Ag", "area_percent_of_strongest": 6, "kinetic_energy_and_motion": "O 97%; stretches In–O"}, {"frequency_cm-1": 492, "symmetry": "Ag", "area_percent_of_strongest": 5, "kinetic_energy_and_motion": "O 98%; stretches In–O"}, {"frequency_cm-1": 510, "symmetry": "Ag", "area_percent_of_strongest": 100, "kinetic_energy_and_motion": "O 95%; stretches In–O"}, {"frequency_cm-1": 549, "symmetry": "Bg", "area_percent_of_strongest": "<1", "kinetic_energy_and_motion": "O 98%; stretches In–O"}], "optical_modes_by_where_symmetry_allows_them": {"Raman": "14Ag + 7Bg", "infrared": "6Au + 12Bu"}, "mean_electronic_permittivity": 3.92}, "ground_state": {"method": "r²SCAN", "program": "dft", "energy_above_hull_meV_per_atom": 0, "magnetic_order": "none"}, "notes_on_the_results": {"notes": ["The line at 240 cm⁻¹ is 82% as strong as the strongest, so a small error could make them change places.", "In the vibration at 510 cm⁻¹, with the largest move of an atom taken as 0.1 Å, the first-order changes of length include −0.01 to +0.07 Å for In–O (2.15 to 2.26 Å long, and changing most at 2.18) and −0.08 to −0.03 Å for Ba–O (2.68 to 2.83 Å long, and changing most at 2.69).", "For the three strongest lines, the sites with at least 15% of the kinetic energy are: O1 (42%) and O3 (38%) in the Ag line at 510 cm⁻¹; O3 (73%) and O1 (16%) in the Bg line at 240 cm⁻¹; In1 (50%) and In2 (37%) in the Ag line at 185 cm⁻¹. An element's sites are numbered in the structure's order.", "With a least direct gap of only 2.90 eV in r²SCAN, the Raman strengths are rough, and in our test a gap of 1.2 eV gave ZnO the wrong strongest line. They grow fast as a gap narrows, so any error in the gap shows in them, and a laser of 2.33 eV that is near the real gap, or above it, gives other strengths, by resonance.", "A separate calculation of its harmonic spectrum, by frozen waves, found no imaginary mode at its own wavevectors."]}, "run_times": {"this_property": ["r²SCAN DFPT Γ-point phonons, permittivity and Born charges with their ground state (14 atoms, 72 k-points, further k-points of its own for the field's response): 38 s on 16 vCPUs (AMD EPYC).", "r²SCAN DFPT Raman tensors and χ⁽²⁾ with their ground state (14 atoms, 72 k-points, further k-points of its own for the field's response): 97 s on 16 vCPUs (AMD EPYC).", "Together these used 36 vCPU-minutes."]}}